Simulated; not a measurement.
{"formula": "AgGaTeSe", "space_group": "Cc", "property": "band gap under pressure", "method": {"name": "r²SCAN+rVV10, from cells of slightly less and more volume with the shape and atoms relaxed, at 0 K", "program": "dft", "known_error": "In our tests of r²SCAN on nine mostly stiff crystals without moments, the gap's dE/d ln V was on average 1.0 eV from the measured one and its dE/dP 7 meV per GPa, though a soft crystal's error per GPa can be many times that."}, "notes": ["The slopes leave out spin–orbit coupling, which can change them.", "The remaining notes are on the crystal's structure and ground state.", "r²SCAN+rVV10 puts Cu's and Ag's filled d levels too high, so such a compound's gap is typically 0.6 to 1.1 eV too narrow, and can close."], "values": {"gap_slope_with_pressure_meV_per_GPa": 59.0, "gap_slope_with_log_volume_eV": -3.21, "least_direct_gap_slope_with_log_volume_eV": -3.21, "hydrostatic_bulk_modulus_GPa": 54.5}, "structure": {"cell": {"a": 8.705, "b": 8.712, "c": 7.11, "beta": 126.14}, "sites": [["Ag", "4a", 0, 0.1362, 0], ["Ga", "4a", 0.0219, 0.3845, 0.4986], ["Te", "4a", 0.1508, 0.1346, 0.7493], ["Se", "4a", 0.1265, 0.3905, 0.2487]], "relaxed_in": "r²SCAN+rVV10", "starting_structure": "a calculated one from the Open Quantum Materials Database"}, "ground_state": {"method": "r²SCAN+rVV10", "program": "dft", "energy_above_hull_meV_per_atom": 12, "band_gap_eV": 0.78, "band_gap_with_spin_orbit_eV": 0.69, "magnetic_order": "none"}, "notes_on_the_results": {"notes": ["With 2% less and more volume (steps of 0.02 in ln V), and the shape and atoms relaxed, the pressure changes by +1.14 and −1.04 GPa, which is a bulk modulus of 54.5 GPa. Each 1% of volume changes a by 0.30%, b by 0.29% and c by 0.37%, and the angles too.", "The r²SCAN+rVV10 gap changes by +66 meV when squeezed and by −62 meV when stretched, so dE/d ln V is −3.21 eV and dE/dP is 59.0 meV per GPa.", "The gap stays direct, so the least direct gap has nearly the same slope."]}, "run_times": {"this_property": ["r²SCAN+rVV10 relaxation in a fixed cell, 9 runs (8 atoms, 180 k-points): from 15 s (1 step) to 58 s (7 steps) on 16 vCPUs (AMD EPYC), summing to 5.2 min.", "r²SCAN+rVV10 single point with band energies, 3 runs (8 atoms, 5×5×5 k-mesh): from 10 s (bands at 45 k-points) to 19 s (bands at 59 k-points) on 16 vCPUs, summing to 42 s.", "Together these used 94 vCPU-minutes."]}}